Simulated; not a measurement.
{"formula": "Sr2CaIrO6", "space_group": "I4/m", "property": "electronic permittivity and Born charges", "method": {"name": "HSE06 perturbation theory, with the ions held, on the structure from r²SCAN, in its magnetic order", "program": "dft", "known_error": "In our tests of HSE06 on 15 magnetic insulators, beside four in which it gave no value or didn't finish, the electronic permittivity was typically 6% from the measured one, and no crystal's mean error was much over 10%, except in two compounds of Eu, whose values were 20 and 51% too high, but no tested crystal had a moment on a 4d or 5d metal."}, "notes": ["The indices and the reflectance, at normal incidence, hold well below the gap and above the vibrations, and the polarisability is by Clausius and Mossotti's relation. A single permittivity is a mean over directions, and the single index and the reflectance follow from the mean electronic permittivity. The principal indices are listed lowest first, and the birefringence is their spread.", "Tensors have x along a and y in the plane of a and b, and a Born tensor is that of the atom at its site's listed position, with a row for each direction of the field. An element's sites are numbered in the structure's order.", "The values leave out spin–orbit coupling.", "The remaining notes are on the crystal's structure and ground state.", "The magnetic orders were compared without spin–orbit coupling, which is strong on Ir, and can change which is lowest.", "r²SCAN can choose the wrong magnetic order, or give one to a crystal that really has none."], "caution": "Some of these results are doubtful; see the notes after them.", "values": {"electronic_permittivity": 4.84, "refractive_index": 2.2, "principal_refractive_indices": [2.196, 2.196, 2.205], "birefringence": 0.009, "reflectance_below_the_gap": 0.14, "electronic_polarisability_Å3_per_formula_unit": 18.4, "electronic_permittivity_tensor": [[4.82, 0, 0], [0, 4.82, 0], [0, 0, 4.86]], "born_charges_e": [{"site": "Sr", "mean": 2.52, "tensor": [[2.44, -0.12, 0], [0.12, 2.44, 0], [0, 0, 2.69]]}, {"site": "Ca", "mean": 3.42, "tensor": [[3.36, 0.52, 0], [-0.52, 3.36, 0], [0, 0, 3.52]]}, {"site": "Ir", "mean": 6.54, "tensor": [[6.63, 0, 0], [0, 6.63, 0], [0, 0, 6.38]]}, {"site": "O1", "mean": -2.47, "tensor": [[-1.65, -0.08, 0], [0.08, -1.65, 0], [0, 0, -4.12]]}, {"site": "O2", "mean": -2.51, "tensor": [[-3.53, -1.16, 0], [-1.09, -2.25, 0], [0, 0, -1.76]]}]}, "structure": {"cell": {"a": 5.744, "c": 8.324}, "sites": [["Sr", "4d", 0, 0.5, 0.25], ["Ca", "2a", 0, 0, 0], ["Ir", "2b", 0, 0, 0.5], ["O", "4e", 0, 0, 0.2684], ["O", "8h", 0.2105, 0.3319, 0]], "relaxed_in": "r²SCAN", "starting_structure": "a calculated one from the Open Quantum Materials Database"}, "ground_state": {"method": "r²SCAN", "program": "dft", "energy_above_hull_meV_per_atom": 13, "magnetic_order": "antiferromagnetic"}, "repeats": [{"of": "the electrons' response", "report": ["Electronic permittivity: no result. "]}], "notes_on_the_results": {"notes": ["Where the gap without exact exchange is narrow or closed, as it is here, HSE06's electronic permittivity can be far off.", "The structure's stability wasn't tested in HSE06. In r²SCAN a vibration at Γ is imaginary, at 68i cm⁻¹.", "The remaining notes are on the crystal's structure and ground state.", "The crystal lies 13 meV per atom above another structure of this formula, one from the Materials Project in space group P2_1/c.", "Without a U, the gap in r²SCAN of a compound with moments on an open d shell can be several times too narrow."]}, "run_times": {"this_property": ["HSE06 single point (20 atoms, 36 k-points, spin-polarised): 52 s on 16 vCPUs (Intel Xeon).", "HSE06 DFPT permittivity and Born charges with their ground state (20 atoms, 36 k-points, further k-points of its own for the field's response, spin-polarised): 7.6 min on 32 vCPUs (Intel Xeon).", "Together these used 4.3 vCPU-hours."]}}